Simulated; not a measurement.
{"formula": "YAuGeS3", "space_group": "Pnma", "property": "relaxed structure and formation energy", "method": {"name": "r²SCAN", "program": "dft", "known_error": "On compounds other than oxides and halides in our tests, it missed measured formation enthalpies by 0.06 eV per atom and volumes by 1.6% on average. Its competing phases and elements may have used any of our builds. Put on one zero, their energies agreed within 0.13 meV per atom in nine of ten, but about one magnetic run in fifty ended in another state."}, "notes": ["A learned potential took the relaxation's first steps, and DFT finished it. No distortion of lower symmetry was looked for, except any that an order of spins or orbitals brings, so the crystal may be unstable against one.", "The values with spin–orbit coupling rest on a further run, with no atom moved. All the others leave it out.", "The hull is built from a list of measured and predicted phases of these elements, in the same method. Most of those were relaxed by a learned potential and then loosely by DFT, which in a few left the potential's cell as it was.", "In our tests the cohesive energies of 22 transition metals missed by 0.4 eV per atom on average, and a compound carries its elements' errors in proportion.", "A label such as S1 counts that element's sites, in the structure's order.", "Our list of phases has no other structure of this formula, so none was compared."], "caution": "Some of these results are doubtful; see the notes after them.", "structure": {"cell": {"a": 11.264, "b": 3.964, "c": 12.101}, "sites": [["Y", "4c", 0.0036, 0.25, 0.1646], ["Au", "4c", 0.3082, 0.25, 0.9108], ["Ge", "4c", 0.1787, 0.25, 0.5865], ["S", "4c", 0.1062, 0.25, 0.9535], ["S", "4c", 0.2558, 0.25, 0.2049], ["S", "4c", 0.4898, 0.25, 0.8228]], "relaxed_in": "r²SCAN", "before_relaxation": {"source": "a calculated one from the Open Quantum Materials Database", "space_group": "Pnma", "cell": {"a": 11.342, "b": 3.974, "c": 12.191}, "sites": [["Y", "4c", 0.0075, 0.25, 0.1638], ["Au", "4c", 0.3061, 0.25, 0.9061], ["Ge", "4c", 0.1784, 0.25, 0.5825], ["S", "4c", 0.1046, 0.25, 0.952], ["S", "4c", 0.2543, 0.25, 0.2002], ["S", "4c", 0.4899, 0.25, 0.8212]]}}, "values": {"formation_energy_eV_per_atom": -1.041, "energy_above_hull_meV_per_atom": 113, "cohesive_energy_eV_per_atom": 4.42, "band_gap_eV": 0.37, "gap_is_direct": true, "least_direct_gap_eV": 0.37, "density_g_per_cm3": 5.59, "volume_Å3_per_atom": 22.51, "magnetic_order": "none", "formation_energy_with_spin_orbit_eV_per_atom": -1.036, "band_gap_with_spin_orbit_eV": 0.33, "least_direct_gap_with_spin_orbit_eV": 0.34, "dimensions_of_bonding": 3, "is_polar": false, "nearest_neighbours_Å": {"Au–S": 2.31, "Ge–S": 2.39, "Y–S": 2.74}, "neighbours": {"Y": "7 S at 2.74 to 3.21 Å", "Au": "4 S (1 at 2.31, 1 at 2.33 and 2 at 3.26 Å, the nearest two 165° apart) and 2 Ge at 2.91 Å [AuS₄, all to one side, with angles of 75, 81, 87 and 165°; 1 more S at 3.61 Å]", "Ge": "3 S (1 at 2.39 and 2 at 2.55 Å) and 2 Au at 2.91 Å [GeS₃, with angles of 90 and 102°]", "S1": "1 Au at 2.33 Å and 3 Y (2 at 2.74 and 1 at 2.80 Å)", "S2": "2 Ge at 2.55 Å (102° apart), 2 Y at 2.88 and 3.21 Å and 2 Au at 3.26 Å", "S3": "1 Au at 2.31 Å, 1 Ge at 2.39 Å (Au–S–Ge 125°) and 2 Y at 2.76 Å"}, "shortest_distances_of_other_pairs_Å": {"Y–Y": 3.96, "Au–Au": 3.96, "Ge–Ge": 3.96}, "lowest_mixture_of_other_formulas": [{"formula": "Y2S3", "space_group": "Ia-3", "share_of_atoms": 0.417, "formation_energy_eV_per_atom": -2.408, "structure_is_by_analogy": true}, {"formula": "GeS2", "space_group": "P2_1/c", "share_of_atoms": 0.375, "formation_energy_eV_per_atom": -0.402, "structure_is_from": "the Materials Project"}, {"formula": "Au", "share_of_atoms": 0.167}, {"formula": "Ge", "share_of_atoms": 0.042}], "energy_above_that_mixture_meV_per_atom": 113}, "notes_on_the_results": {"notes": ["With a gap as narrow as this crystal's, r²SCAN can put the wrong valley lowest, as it does in Ge.", "Through its 7 S, Y shares edges with 4 Y, 4 Au and 2 Ge, and corners with 2 Y, 1 Au and 2 Ge. Through its 4 S, Au shares edges with 4 Y and 1 Ge, and corners with 1 Y, 2 Au (Au–S–Au 75°) and 3 Ge. Through its 3 S, Ge shares edges with 2 Y and 1 Au, and corners with 2 Y, 3 Au and 2 Ge (Ge–S–Ge 102°).", "The formation energy is relative to hcp Y (ferromagnetic in r²SCAN, unlike the real metal; the moments lower that metal by about 40 meV per Y atom), fcc Au, diamond Ge and orthorhombic S₈.", "The Y₂S₃ in the mixture lies 9 meV per atom below a measured form, which is in space group P2_1/m (COD 4030479).", "No moments survive from a start with parallel spins.", "The band gap is direct, at Γ.", "Spin–orbit coupling changes the gap by at most a third, and on average narrows the direct gaps by under a third of the least one, so the bands are taken not to be inverted by it.", "In r²SCAN, a gap as narrow as this crystal's is often half the real one, or less."]}, "run_times": {"relaxation_and_ground_state": ["The learned potential PET-MAD, first guess at the structure, which DFT may not use (24 atoms): 17 s on 4 vCPUs (Intel Xeon).", "r²SCAN single point, 4 runs (24 atoms): from 16 s (24 k-points, light settings) to 32 s (20 k-points, spin-polarised) on 4 vCPUs (Intel Xeon), summing to 99 s.", "r²SCAN single point, 2 runs (24 atoms): 17 s (84 k-points) and 20 s (96 k-points) on 16 vCPUs (Intel Xeon).", "r²SCAN relaxation (24 atoms, 40 k-points, 7 steps): 26 s on 16 vCPUs (Intel Xeon).", "r²SCAN single point with band energies, 3 runs (24 atoms, 40 k-points): from 5 s (bands at 8 k-points) to 19 s (bands at 12 k-points) on 16 vCPUs, summing to 35 s.", "r²SCAN+SOC single point with band energies, 2 runs (24 atoms, 24 k-points): 56 s (bands at 15 k-points) and 64 s (with a search for the band edges over many further k-points) on 16 vCPUs (Intel Xeon).", "Together these used 66 vCPU-minutes."]}}